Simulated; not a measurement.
{"step": "Al(iPr-amd)(C2H5)2* → Al(C2H5)2* + iPr-amd*", "abbreviations": {"iPr-amd": "N,N'-diisopropylacetamidinate, C8H17N2"}, "face": "Ni₂Al₃(10-11)", "about": "Part of a network of reactions for the thermal atomic layer deposition of Ni2Al3 on itself. The slab was cut from the crystal at rev-vdW-DF2's lattice (a = 4.023, c = 4.895 Å), and is 8.5 Å thick, with its lowest 56% of atoms held and Al outermost. In rev-vdW-DF2 it had the lowest surface energy of 27 endings of 9 low-index faces that aren't polar, each in its smallest cell, at chemical potentials midway between those of the film's equilibria with its two neighbouring solids. In rev-vdW-DF2's tests of this slab with Cl, CO and an adatom, a finer k-mesh than the energies' moved an energy of adsorption by up to 0.01 eV (0.9%), a wider cell (where the site was the same) by 0.01 eV (0.9%), and more held layers by 0.04 eV (2.9%), where the percentages are of those energies' mean size.", "method": "Plane-wave PAW DFT in our DFT code. rev-vdW-DF2 made the structures and vibrations, from starts that learned potentials proposed, and r²SCAN+rVV10, optB88-vdW and RPBE are single points on those structures. optB88-vdW is close kin to rev-vdW-DF2, so their agreement shows little, and RPBE has no dispersion, so it binds large fragments too weakly. A star marks what is adsorbed. Each fragment is alone in its cell on a clean face, where a film that grows is crowded and rough. Energies are electronic, with no zero-point energy unless they say so. The slab is Al96Ni48, with its lowest 80 atoms held, in a cell of 1.93 nm² by 27.5 Å, with a dipole correction. Its k-mesh is 2×2 shifted for structures and 3×3 for energies, which are extrapolated from a Gaussian smearing of 0.2 eV. Each energy had a search for lower electronic states. rev-vdW-DF2's also tested for a magnet, and the other methods have spin only where it found one. Wavenumbers are with the slab held still, so by the reduced mass the stretch of a bond to one of its atoms is too low, by up to about half where that atom is much the lighter. Reactants and products are each at their lowest found, and apart, from runs that aren't among those timed here. Free molecules and solids were relaxed in rev-vdW-DF2 too, in cells and meshes of their own, and each method has one cutoff for them and the slab. Atoms count as bonded within 1.22 times the sum of their covalent radii plus 0.1 Å, and hollows of different stacking aren't told apart.", "search": "The learned potential PET-MAD began 32 scans, and refined the lowest, which it also tried at 24 other places. Another learned potential climbed from 32 copies of the lowest tops. DFT tried 3 of the lowest paths, and a lower one may exist. Moves between sites and conformers are taken to be faster than the step. One calculator jumped between all these structures, which is the likely cause of any warning on its trajectory's energy.", "known_errors": ["Against 15 barriers of small molecules on Ru, Rh, Ir and NiAl, derived from measurements (three are those of functionals that match molecular beams, one of them RPBE), the mean absolute error was 0.41 eV (46% of the mean size) in rev-vdW-DF2, 0.50 (55%) in r²SCAN+rVV10, 0.35 (39%) in optB88-vdW and 0.16 (18%) in RPBE. On average rev-vdW-DF2 put the 7 from the gas 0.56 eV (77%) too low, the 5 splittings on the surface 0.29 eV (31%) too low and the 3 recombinations 0.28 eV (22%) too high. In rev-vdW-DF2, 29 differences between them of over 0.2 eV (0.87 on average) were 58% off, and 86% had the right sign. So rev-vdW-DF2 missed our pass mark (0.2 eV and 25%, with differences under 50% off and 85% right in sign). RPBE met it. Trends between faces are barely tested. No measured case had a halogen, a precursor or a large ligand, or was on Mo or a silicide.", "In all 26 whole reactions that were checked against tabulated enthalpies (of metal halides, carbonyls and RuO₄), all four methods put the way from the gaseous precursor to the film too far uphill, by a mean 1.6 to 1.9 eV a molecule (47% to 57% of the mean size). Their spread doesn't show this error, and how it's shared among the steps is unknown.", "A random 162 steps were searched again on PET-MAD alone, about three times as hard and from another seed. In rev-vdW-DF2 its top was over 0.1 eV lower (about 14% of a typical barrier) in 24, and that much higher in 11. Only 10 of the lower ones were converged saddles that lead to the products, and those were at most 0.5 eV lower.", "As a test of the program alone, VASP made r²SCAN+rVV10 single points on the same structures for 1099 steps of smaller fragments without spin. Its barriers differed from our DFT code's by a mean 0.004 eV (0.6% of their mean size), and by at most 0.03."], "outcome": "In DFT a rough band between a minimum of the reactants and one of the products showed no saddle above both, so the top is the highest minimum on it.", "top_above_the_reactants_eV": {"rev-vdW-DF2": 0.68, "r²SCAN+rVV10": 0.79, "optB88-vdW": 0.77, "RPBE": 0.38, "range": "0.41 eV, 63% of their mean size (0.11 eV without RPBE)"}, "top_above_the_free_molecule_eV": {"rev-vdW-DF2": -1.08, "r²SCAN+rVV10": -1.12, "optB88-vdW": -1.16, "RPBE": 1.12, "range": "2.28 eV, 204% of their mean size (0.08 eV without RPBE)", "signs": "differ, but only by RPBE's"}, "reaction_energy_eV": {"rev-vdW-DF2": -0.43, "r²SCAN+rVV10": -0.49, "optB88-vdW": -0.3, "RPBE": -1.2, "range": "0.90 eV, 149% of their mean size (0.19 eV without RPBE)", "signs": "agree"}, "rates": {"about": "By transition-state theory, at kT/h over the highest in free energy of the top and the two sides, with no tunnelling, diffusion or count of equivalent paths. Where two fragments meet, a constant is per site, and is to be multiplied by both coverages. The adsorbate's atoms vibrate harmonically on a rigid slab, with imaginary modes and those under 50 cm⁻¹ raised to that, which understates the entropy of what is loosely bound.", "°C": [200, 300, 400], "forward": {"rev-vdW-DF2_zero_point_change_to_the_top_eV": 0.02, "rev-vdW-DF2_prefactor_over_the_top_at_300_°C_per_s": "7.6e+14", "log10_rate_constant_per_s": {"rev-vdW-DF2": [7.3, 8.7, 9.7], "r²SCAN+rVV10": [6.1, 7.7, 8.9], "optB88-vdW": [6.3, 8.0, 9.1], "RPBE": [10.5, 11.3, 12.0], "range": [4.4, 3.6, 3.1], "range_without_RPBE": [1.2, 1.0, 0.8]}}, "backward": {"rev-vdW-DF2_zero_point_change_to_the_top_eV": 0.01, "rev-vdW-DF2_prefactor_over_the_top_at_300_°C_per_s": "9.4e+11", "log10_rate_constant_per_s": {"rev-vdW-DF2": [0.0, 2.2, 3.7], "r²SCAN+rVV10": [-1.8, 0.6, 2.3], "optB88-vdW": [0.5, 2.5, 3.9], "RPBE": [-5.1, -2.1, 0.1], "range": [5.6, 4.6, 3.8], "range_without_RPBE": [2.3, 1.9, 1.6]}}, "from_the_gas": {"about": "Of an ideal gas that is trapped at every collision, and then either leaves or takes this step, on 15 sites a nm².", "collisions_per_site_and_s_at_10_Pa": [5400.0, 4900.0, 4500.0], "log10_chance_per_collision": {"rev-vdW-DF2": [0.0, 0.0, -0.3], "r²SCAN+rVV10": [0.0, 0.0, -0.2], "optB88-vdW": [0.0, 0.0, -0.1], "RPBE": [-20.3, -18.1, -16.4], "range": [20.3, 18.1, 16.3], "range_without_RPBE": [0.0, 0.0, 0.2]}}}, "in_rev-vdW-DF2": {"apart": {"Al(iPr-amd)(C2H5)2*": "C to 1 Al; N to 1 Al (×2)", "Al(C2H5)2*": "Al to 4 Al; C to 1 Al", "iPr-amd*": "N to 1 Al (×2)"}, "along_the_path": {"before": {"eV_against_the_top_on_the_structures_mesh": 0.0, "parting_Al1–N32_Å": 2.27, "bonded": "Al to 3 Al; N to 1 Al (×2)"}, "top": {"eV_against_the_top_on_the_structures_mesh": 0.0, "parting_Al1–N32_Å": 2.27, "bonded": "Al to 3 Al; N to 1 Al (×2)"}, "after": {"eV_against_the_top_on_the_structures_mesh": -0.74, "parting_Al1–N32_Å": 5.36, "bonded": "Al to 2 Al; N to 1 Al (×2)"}}, "at_the_top": {"bonds_to_the_slab_Å": {"Al1–Al(s)": [2.8, 2.89, 3.06], "N21–Al(s)": [2.08], "N32–Al(s)": [2.04]}, "own_bonds_Å": {"Al1–C2": 2.02, "C2–C5": 1.54, "Al1–C9": 2.03, "C9–C12": 1.53, "C16–C20": 1.51, "C20–N21": 1.32, "N21–C22": 1.5, "C22–C24": 1.53, "C22–C28": 1.52, "Al1–N32": 2.27, "C20–N32": 1.4, "N32–C33": 1.54, "C33–C35": 1.53, "C33–C39": 1.52}, "bader_charge_e": -0.98, "bader_charges_e": {"Al1": 1.66, "C2": -0.63, "C5": 0.02, "C9": -0.61, "C12": 0.03, "C16": 0.01, "C20": 0.95, "N21": -1.3, "C22": 0.31, "C24": 0.01, "C28": 0.01, "N32": -1.43, "C33": 0.26, "C35": 0.0, "C39": 0.01}, "work_function_eV": {"clean": 3.88, "with_it": 3.18}, "largest_move_of_a_slab_atom_Å": 0.55, "wavenumbers_cm-1": "30 54 57 64 67 89 90 100 109 113 121 128 138 153 155 164 172 184 187 202 208 214 227 232 258 271 277 297 303 327 348 393 407 437 462 492 496 531 547 577 595 638 662 747 802 865 885 891 895 901 905 925 927 928 939 951 974 982 1005 1013 1087 1105 1119 1121 1137 1141 1158 1158 1218 1222 1233 1298 1301 1338 1339 1343 1349 1355 1360 1361 1367 1372 1386 1395 1412 1413 1416 1421 1425 1428 1429 1434 1438 1439 1442 1447 1449 1455 1478 2794 2866 2873 2882 2897 2922 2926 2933 2935 2936 2941 2944 2953 2956 2982 2983 2987 2991 2993 2996 2999 3007 3008 3015 3024 3045 3086", "structure_Å": "Al1 0.00 0.00 2.32; C2 -0.08 1.77 3.29; H3 0.44 1.63 4.26; H4 0.48 2.57 2.76; C5 -1.51 2.26 3.56; H6 -2.07 1.56 4.21; H7 -1.52 3.24 4.07; H8 -2.10 2.38 2.64; C9 -1.04 -1.34 3.44; H10 -0.71 -2.38 3.28; H11 -0.76 -1.08 4.48; C12 -2.57 -1.29 3.33; H13 -2.97 -0.27 3.41; H14 -2.91 -1.69 2.36; H15 -3.06 -1.90 4.11; C16 2.01 -1.89 4.47; H17 2.78 -2.51 4.95; H18 1.04 -2.18 4.89; H19 2.17 -0.85 4.74; C20 2.00 -2.05 2.96; N21 1.88 -3.23 2.38; C22 1.67 -4.39 3.31; H23 1.38 -3.98 4.29; C24 2.97 -5.16 3.52; H25 3.30 -5.65 2.58; H26 3.79 -4.50 3.85; H27 2.82 -5.94 4.27; C28 0.51 -5.29 2.91; H29 -0.41 -4.71 2.73; H30 0.75 -5.86 2.00; H31 0.32 -6.01 3.72; N32 2.09 -0.87 2.22; C33 3.33 -0.03 2.60; H34 3.66 0.35 1.61; C35 4.49 -0.87 3.14; H36 4.58 -1.84 2.63; H37 5.43 -0.32 2.97; H38 4.42 -1.04 4.23; C39 3.11 1.22 3.44; H40 2.74 1.02 4.45; H41 2.43 1.93 2.95; H42 4.09 1.73 3.54; Al(s) -0.88 -1.25 -0.02; Al(s) -1.48 1.38 0.03; Al(s) 1.81 -0.78 0.21; Al(s) 2.24 -3.56 0.36"}}, "notes": ["Whatever has over nine atoms other than H is in a wider cell than the rest. Each energy is taken against its own cell's clean slab.", "In RPBE the reactant lies above the free molecule at this structure, so that method's rates here mean little.", "No barrier was sought between the gas and its adsorbed state."], "run_times": ["a search for a fragment's poses with the learned potential PET-MAD (186 atoms): 2,754 s on 16 vCPUs (Intel Xeon).", "a search for a step's saddles with the learned potential PET-MAD (186 atoms): 3,510 s on 16 vCPUs (Intel Xeon).", "rev-vdW-DF2 search for a saddle and its ends in our DFT code, with the learned potential PET-MAD choosing the steps (186 atoms): 5,220 s on 16 vCPUs (AMD EPYC).", "rev-vdW-DF2 relaxation of a slab in our DFT code (144 atoms): 128 s on 16 vCPUs (Intel Xeon).", "rev-vdW-DF2 single point on a slab in our DFT code, with a search for lower electronic states, 2 runs (144 atoms): 99 to 707 s each on 16 vCPUs (AMD EPYC, Intel Xeon).", "r²SCAN+rVV10 single point on a slab in our DFT code, with a search for lower electronic states, 2 runs (144 to 186 atoms): 288 to 380 s each on 16 vCPUs (AMD EPYC, Intel Xeon).", "optB88-vdW single point on a slab in our DFT code, with a search for lower electronic states, 2 runs (144 to 186 atoms): 102 to 397 s each on 16 vCPUs (AMD EPYC, Intel Xeon).", "RPBE single point on a slab in our DFT code, with a search for lower electronic states, 2 runs (144 to 186 atoms): 76 to 90 s each on 16 vCPUs (AMD EPYC).", "searches for saddles and their ends with a learned potential, and not DFT (186 atoms): 31 s on one shared H100.", "a run of our DFT code that needed more memory (186 atoms): 575 s on 16 vCPUs (AMD EPYC).", "rev-vdW-DF2 single point on a slab in our DFT code, with a search for lower electronic states (186 atoms): 956 s on 32 vCPUs (Intel Xeon).", "rev-vdW-DF2 force constants of an adsorbate by finite differences in our DFT code, 7 runs (186 atoms): 1,571 to 4,369 s each on 16 vCPUs (AMD EPYC, Intel Xeon)."]}